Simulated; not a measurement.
{"formula": "ThZn4", "space_group": "I4/mmm", "property": "optical response and colour of a metal", "method": {"name": "r²SCAN", "program": "dft", "known_error": "In our tests on 21 metals, its reflectance near 633 nm missed the measured one by 4 percentage points in the median, but by 19 to 28 in copper, TiN and AuAl₂, and in an earlier test by 38 in VN."}, "notes": ["The spectrum is that of independent particles, without local fields or spin–orbit coupling. The free electrons' damping isn't calculated, but taken as 0.1 eV. The transitions between bands are smeared by 0.1 eV, and their lifetimes, which would smooth peaks and dips, are left out.", "A reflectance is a flat surface's at normal incidence, and the colour is that of its mirror reflection in daylight. They and ε are means over polarisations. The film is free-standing and has that mean ε, and the sunlight is AM1.5G. The sphere is far smaller than the wavelength, and a value for a range is a mean over photon energy. The dip is the lowest clear local minimum from 390 to 750 nm, and its place is only rough.", "The lowest plasmon is taken as the first energy at which ε₁ rises through zero with an ε₂ under 2, or under 5 if that zero is sharp. The strongest peak of energy loss can lie far higher. Over 8 eV ε₁ often grazes zero, so the plasmon can be many eV wide, and another zero could have counted. Its energy hasn't been tested against measurement."], "structure": {"cell": {"a": 4.255, "c": 10.206}, "sites": [["Th", "2a", 0, 0, 0], ["Zn", "4d", 0, 0.5, 0.25], ["Zn", "4e", 0, 0, 0.3813]], "relaxed_in": "r²SCAN", "starting_structure": "a measured one from the Crystallography Open Database"}, "values": {"unscreened_plasma_energy_of_free_electrons_eV": 5.18, "polarisation_of_plasmon_and_onset": "none, as they are those of the mean ε", "lowest_plasmon_eV": 13.68, "interband_onset_eV": null, "reflectance_percent": {"450 nm": 65, "550 nm": 58, "633 nm": 56, "650 nm": 57}, "permittivity_at_633_nm": {"ε1": -2.6, "ε2": 21}, "dip_in_reflectance": {"wavelength_nm": 600, "reflectance_percent": 55}, "interband_ε2": {"0.5 eV": 53, "0.75 eV": 31, "1 eV": 28, "1.25 eV": 24, "1.5 eV": 22, "2 eV": 20, "3 eV": 8.6, "5 eV": 13}, "plasmonic_quality_−ε1/ε2_at_633_nm": 0.13, "colour_CIELAB": {"L*": 81, "a*": -1, "b*": -6, "C*": 6}, "sunlight_absorbed_by_an_opaque_piece_percent": 38, "daylight_through_a_10_nm_film_percent": 20, "width_of_hyperbolic_range_eV": 0.0, "absorption_of_a_small_sphere_in_water_um2_per_um3": {"400 to 700 nm": 16, "700 to 1350 nm": 5.6}, "mean_interband_ε2_from_800_to_2500_nm": 30}, "ground_state": {"method": "r²SCAN", "program": "dft", "energy_above_hull_meV_per_atom": 0, "magnetic_order": "none"}, "notes_on_the_results": {"notes": ["The mean ε₁ first rises through zero at 1.52 eV, but with an ε₂ of 24 that is too damped to count as a plasmon. The lowest zero that is sharp, or has little loss, is the plasmon at 13.68 eV. By axis, the lowest plasmons are: 3.47 eV (a zero at 1.41 eV is too damped) across c and none under 8 eV (a zero at 1.88 eV is too damped) along c.", "Up to 8 eV, the mean ε₂ of the transitions between bands has a local peak of 13 at 5.0 eV. It is already over 1 at 0.3 eV, the lowest energy that is looked at, so no onset is given. A clear window, in which it stays under 1 just above the plasmon, is looked for only where the plasmon lies under 5 eV.", "At 633 nm, by axis, ε is −4.6 + 23i across c and 1.5 + 15i along c. Depending on the polarisation, it reflects 60% across c and 47% along c, a contrast of 13 points.", "Between 0.5 and 5 eV, a small sphere of it in water absorbs with its most prominent peak at 3.32 eV, where its cross-section for each volume is 66 μm² per μm³ and ε is −2.4 + 4.8i for the polarisation that absorbs most. The sphere's plasmon needs ε₁ near −3.5 and a small ε₂.", "From 1.88 eV to 2.43 eV, ε₁ is negative for one polarisation and positive for another, and that is the widest of several such stretches. But to count as hyperbolic it has to be larger in size than ε₂ in both, and no such range is 0.05 eV wide. Within that stretch it comes nearest at 2.23 eV, where ε is −4.4 + 24i across c and 3.5 + 19i along c."]}, "run_times": {"this_property": ["r²SCAN single point with independent-particle optics (5 atoms, 600 k-points, 40 empty bands): 2.8 min on 4 vCPUs (AMD EPYC)."]}}